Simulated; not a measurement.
{"formula": "K2Al2O3F2", "space_group": "C2/m", "property": "effective masses", "method": {"name": "r²SCAN without spin–orbit coupling or phonons, as the bare bands' conductivity masses, averaged over each edge's carriers at 300 K", "program": "The DFT code and BoltzTraP2 26.3.1", "known_error": "In our tests against HSE06 with spin–orbit coupling, r²SCAN's mean masses were 8% off for the electrons of 12 semiconductors and 13% off for the holes of nine, which were mostly too light."}, "notes": ["A carrier's mass is the harmonic mean over directions.", "The distance to the next band is the least at one k-point, among the states within 0.1 eV of the edge.", "Values are capped at 50 mₑ. A heavier mass is only rough, and the interpolation's noise can make it far too light.", "The remaining notes are on the crystal's structure and ground state.", "The gap in r²SCAN is typically 20 to 30% too narrow, by our tests."], "values": {"electron_mass_mₑ": 0.51, "electron_masses_by_direction_mₑ": {"at 18° from [10−1]": 0.5, "across that direction": 0.51}, "electron_density_of_states_mass_mₑ": 0.5, "effective_density_of_conduction_states_at_300_K_per_cm3": 8.9e+18, "conduction_bottom_at": "Γ", "distance_to_the_next_conduction_band_eV": 2.63, "hole_mass_mₑ": 2.8, "hole_masses_by_direction_mₑ": {"along a": 1.2, "along b": 4.6, "normal to the ab plane": "over 50"}, "hole_density_of_states_mass_mₑ": 5.0, "effective_density_of_valence_states_at_300_K_per_cm3": 2.8e+20, "valence_top_at": "Γ", "distance_to_the_next_valence_band_eV": 0.24}, "structure": {"cell": {"a": 11.251, "b": 8.147, "c": 6.087, "beta": 91.72}, "sites": [["K", "4i", 0.1002, 0, 0.7421], ["K", "4i", 0.3387, 0, 0.3311], ["Al", "8j", 0.1257, 0.2982, 0.1468], ["O", "4e", 0.25, 0.25, 0], ["O", "4g", 0, 0.2363, 0], ["O", "4i", 0.3762, 0, 0.7646], ["F", "8j", 0.1318, 0.1834, 0.388]], "relaxed_in": "r²SCAN", "starting_structure": "a calculated one from the Materials Project"}, "ground_state": {"method": "r²SCAN", "program": "dft", "energy_above_hull_meV_per_atom": 23, "magnetic_order": "none"}, "notes_on_the_results": {"notes": ["Holes, whose edge lies at Γ: 1.16 mₑ along a, 4.58 along b and 140 normal to the ab plane, with a harmonic mean of 2.76. Their density-of-states mass, with all bands and valleys, is 5.00 mₑ. At the edge's own wavevector, the next band lies 0.49 eV lower. Among the states within 0.1 eV of the edge, that vertical distance falls to about 0.24 eV."]}, "run_times": {"this_property": ["r²SCAN single point with band energies, 5 runs (18 atoms, 32 k-points): from 9 s (bands at 59 k-points) to 19 s (bands at 320 k-points) on 16 vCPUs (AMD EPYC), summing to 62 s.", "BoltzTraP2, band interpolation and Boltzmann transport (18 atoms, 3 bands, 577 irreducible k-points): 6 s on 4 vCPUs (AMD EPYC).", "Together these used 17 vCPU-minutes."]}}